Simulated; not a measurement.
{"fragment": "CNH", "formula": "CHN", "face": "γ-TiAl(110)", "about": "Part of a network of reactions for the thermal atomic layer deposition of TiAl on itself. The slab was cut from the crystal at rev-vdW-DF2's lattice (a = 2.808, c = 4.064 Å), and is 8.4 Å thick, with its lowest 57% of atoms held and Al outermost. Its indices are those of the usual four-atom cell, whose a is √2 times that one. In rev-vdW-DF2 it had the lowest surface energy, by only 1 to 3%, of 8 endings of 5 low-index faces that aren't polar, each in its smallest cell, at chemical potentials midway between those of the film's equilibria with its two neighbouring solids. In rev-vdW-DF2's tests of this slab with Cl, CO and an adatom, a finer k-mesh than the energies' moved an energy of adsorption by up to 0.02 eV (1.3%), a wider cell (where the site was the same) by 0.02 eV (1.4%), and more held layers by 0.09 eV (6.0%), where the percentages are of those energies' mean size. The film is taken to be this form of the crystal, though it may grow in another, or be amorphous. The clean slab has no moment in rev-vdW-DF2, but r²SCAN+rVV10 has a magnetic state that is 5 meV an atom lower, which isn't used.", "method": "Plane-wave PAW DFT. rev-vdW-DF2 made the structures and vibrations, from starts that learned potentials proposed, and r²SCAN+rVV10, optB88-vdW and RPBE are single points on those structures. optB88-vdW is close kin to rev-vdW-DF2, so their agreement shows little, and RPBE has no dispersion, so it binds large fragments too weakly. A star marks what is adsorbed. Each fragment is alone in its cell on a clean face, where a film that grows is crowded and rough. Energies are electronic, with no zero-point energy unless they say so. The slab is Al48Ti36, with its lowest 48 atoms held, in a cell of 1.37 nm² by 22.5 Å, with a dipole correction. Its k-mesh is 2×2 shifted for structures and 3×3 for energies, which are extrapolated from a Gaussian smearing of 0.2 eV. Each energy had a search for lower electronic states. rev-vdW-DF2's also tested for a magnet, and the other methods have spin only where it found one. Free molecules and solids were relaxed in rev-vdW-DF2 too, in cells and meshes of their own, and each method has one cutoff for them and the slab. Atoms count as bonded within 1.22 times the sum of their covalent radii plus 0.1 Å, and hollows of different stacking aren't told apart. Wavenumbers are with the slab held still, so by the reduced mass the stretch of a bond to one of its atoms is too low, by up to about half where that atom is much the lighter.", "search": "The learned potential PET-MAD relaxed 40 starts, which were made by docking it at random sites. It then tried 16 changes to the lowest. Another learned potential relaxed 96 more starts. DFT relaxed 2 of the proposed structures.", "known_errors": ["Against 9 binding energies of H, O and small molecules on Ru, Rh and Ir, derived from measurements, the mean absolute error was 0.33 eV (29% of the mean size) in rev-vdW-DF2, 0.49 (43%) in r²SCAN+rVV10, 0.33 (29%) in optB88-vdW and 0.29 (25%) in RPBE. In rev-vdW-DF2, all of them were too strong. RPBE's error is mostly that of NH₃ and two alkanes, which it binds too weakly or not at all. In rev-vdW-DF2, 7 differences between them of over 0.2 eV (0.61 on average) were 25% off, and 100% had the right sign. So rev-vdW-DF2 missed our pass mark (0.2 eV and 25%, with differences under 50% off and 85% right in sign). Trends between faces are barely tested. No measured case had a halogen, a precursor or a large ligand, or was on Mo or a compound.", "A random 75 early fragments were searched again, about three times as hard and from another seed. In rev-vdW-DF2 that found a state over 0.1 eV lower (3% of a mean formation energy) in 6 of them, by at most 0.8 eV. The larger ones among them had had about 50 to 65 starts on PET-MAD, where later ones have 112."], "formation_energy_eV": {"reaction": "CH4(g) + NH3(g) → CNH* + 3 H2(g)", "rev-vdW-DF2": 1.15, "r²SCAN+rVV10": 1.39, "optB88-vdW": 1.09, "RPBE": 1.95, "range": "0.86 eV, 62% of their mean size (0.30 eV without RPBE)", "signs": "agree"}, "in_rev-vdW-DF2": {"bonded": "C to 2 Al and 2 Ti; N to 1 Al and 1 Ti", "bonds_to_the_slab_Å": {"C1–Ti(s)": [2.0, 2.17], "C1–Al(s)": [2.06, 2.46], "N2–Al(s)": [1.9], "N2–Ti(s)": [2.42]}, "own_bonds_Å": {"C1–N2": 1.37, "N2–H3": 1.02}, "bader_charge_e": -2.03, "bader_charges_e": {"C1": -0.92, "N2": -1.48, "H3": 0.37}, "work_function_eV": {"clean": 4.29, "with_it": 4.07}, "d_band_centre_of_the_bonded_atoms_when_clean_eV": 1.13, "largest_move_of_a_slab_atom_Å": 0.38, "wavenumbers_cm-1": "196 325 405 467 495 615 1160 1202 3349", "poses_and_their_eV_above_it_on_the_structures_mesh": [["C to 2 Al and 2 Ti; N to 1 Al and 1 Ti", 0.0], ["C to 2 Al and 2 Ti; N to 1 Al and 2 Ti", 0.57]], "structure_Å": "C1 0.00 0.00 0.28; N2 -0.84 -0.80 1.01; H3 -0.50 -1.36 1.79; Ti(s) -0.17 -1.61 -1.17; Ti(s) -0.13 1.21 -1.31; Al(s) 2.05 -0.18 0.08; Al(s) -2.46 -0.18 0.22"}, "run_times": ["a search for a fragment's poses with the learned potential PET-MAD (87 atoms): 177 s on 16 vCPUs (AMD EPYC).", "relaxations with a learned potential, and not DFT (87 atoms): 15 s on one shared H100.", "rev-vdW-DF2 relaxation of a slab, 3 runs (84 to 87 atoms): 24 to 172 s each on 16 vCPUs (AMD EPYC, Intel Xeon).", "rev-vdW-DF2 single point on a slab, with a search for lower electronic states, 3 runs (84 to 87 atoms): 16 to 567 s each on 16 vCPUs (AMD EPYC, Intel Xeon).", "r²SCAN+rVV10 single point on a slab, with a search for lower electronic states, 2 runs (84 to 87 atoms): 80 to 105 s each on 16 vCPUs (AMD EPYC).", "optB88-vdW single point on a slab, with a search for lower electronic states, 2 runs (84 to 87 atoms): 35 to 63 s each on 16 vCPUs (AMD EPYC, Intel Xeon).", "RPBE single point on a slab, with a search for lower electronic states, 2 runs (84 to 87 atoms): 23 to 30 s each on 16 vCPUs (AMD EPYC).", "rev-vdW-DF2 force constants of an adsorbate by finite differences in the DFT code (87 atoms): 218 s on 16 vCPUs (AMD EPYC)."]}